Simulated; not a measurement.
{"formula": "CrPS4", "space_group": "C2/m", "property": "altermagnetism and spin splitting", "method": {"name": "r²SCAN+rVV10", "program": "dft", "known_error": "Its classing of a given order agreed with a second analysis for all 137 antiferromagnets in our tests, so it is as sure as the calculated order and structure."}, "notes": ["The remaining notes are on the crystal's structure and ground state.", "Without a U, the gap in r²SCAN+rVV10 of a compound with moments on an open d shell can be several times too narrow.", "r²SCAN+rVV10 can choose the wrong magnetic order, or give one to a crystal that really has none."], "structure": {"cell": {"a": 10.878, "b": 7.267, "c": 6.15, "beta": 92.06}, "sites": [["Cr", "4g", 0, 0.2453, 0], ["P", "4i", 0.2024, 0, 0.8359], ["S", "4i", 0.1294, 0, 0.1457], ["S", "4i", 0.3935, 0, 0.8097], ["S", "8j", 0.1343, 0.2335, 0.7013]], "relaxed_in": "r²SCAN+rVV10", "starting_structure": "a measured one from the Crystallography Open Database"}, "values": {"is_altermagnet": false, "largest_spin_moment_within_a_sphere_μB": 2.72}, "measured": ["Measured: ordered moment 2.8 μB (for Cr, give or take 0.1, at 3 K, by neutron diffraction, on a powder).", "Measured: ordered moment 2.8 μB (for Cr, 3 K, neutron powder diffraction)."], "ground_state": {"method": "r²SCAN+rVV10", "program": "dft", "energy_above_hull_meV_per_atom": 0, "magnetic_order": "antiferromagnetic"}, "notes_on_the_results": {"notes": ["In the calculated order, spins are parallel out to 5.44 Å, and opposed in all of the Cr–Cr pairs at 6.15 Å and in none at 6.54 Å. The real crystal's pattern can be another.", "It isn't an altermagnet, since a translation takes one spin's atoms to the other's, which makes the two spins' bands the same at every k-point. None of the orders that were searched is one.", "The remaining notes are on the crystal's structure and ground state.", "The crystal's relaxation began in space group C2 with 12 atoms in the primitive cell, and ended within 0.03 Å of the higher symmetry of space group C2/m."]}}